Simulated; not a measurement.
{"formula": "Li2NiO2", "space_group": "Immm", "property": "band gap under pressure", "method": {"name": "r²SCAN+U (U = 2.4 eV on Ni), from cells of slightly less and more volume with the shape and atoms relaxed, at 0 K", "program": "dft", "known_error": "In our tests of r²SCAN on nine mostly stiff crystals without moments, the gap's dE/d ln V was on average 1.0 eV from the measured one and its dE/dP 7 meV per GPa, though a soft crystal's error per GPa can be many times that."}, "notes": ["The remaining notes are on the crystal's structure and ground state.", "A real form can lie above another if it is made at high pressure or temperature. DFT can also misrank two forms, as r²SCAN puts rutile above anatase, and hcp Co above bcc.", "In a compound of low-spin Fe, Co or Ni without moments, the gap in r²SCAN+U can be too wide as well as too narrow."], "structure": {"cell": {"a": 2.769, "b": 3.738, "c": 8.918}, "sites": [["Li", "4i", 0, 0, 0.2995], ["Ni", "2a", 0, 0, 0], ["O", "4j", 0.5, 0, 0.1423]], "relaxed_in": "r²SCAN+U (U = 2.4 eV on Ni)", "starting_structure": "a measured one from the Crystallography Open Database"}, "values": {"gap_slope_with_pressure_meV_per_GPa": 11.4, "gap_slope_with_log_volume_eV": -1.18, "least_direct_gap_slope_with_log_volume_eV": -1.01, "hydrostatic_bulk_modulus_GPa": 104}, "ground_state": {"method": "r²SCAN+U", "program": "dft", "energy_above_hull_meV_per_atom": 56, "band_gap_eV": 2.15, "magnetic_order": "none"}, "notes_on_the_results": {"notes": ["With 2% less and more volume (steps of 0.02 in ln V), and the shape and atoms relaxed, the pressure changes by +2.18 and −1.98 GPa, which is a bulk modulus of 104 GPa. Each 1% of volume changes a by 0.19%, b by 0.52% and c by 0.29%.", "The r²SCAN+U gap changes by +24 meV when squeezed and by −24 meV when stretched, so dE/d ln V is −1.18 eV and dE/dP is 11.4 meV per GPa.", "The least direct gap changes by +20 meV when squeezed and by −21 meV when stretched, so its dE/d ln V is −1.01 eV and its dE/dP is 9.7 meV per GPa.", "The remaining notes are on the crystal's structure and ground state.", "The crystal lies 56 meV per atom above another structure of this formula, one from the Materials Project in space group P-3m1."]}, "run_times": {"this_property": ["r²SCAN+U relaxation in a fixed cell, 6 runs (5 atoms, 972 k-points): from 11 s (1 step) to 19 s (4 steps) on 4 vCPUs (AMD EPYC), summing to 87 s.", "r²SCAN+U single point with band energies, 3 runs (5 atoms, 972 k-points): from 8 s (bands at 98 k-points) to 9 s (bands at 79 k-points) on 4 vCPUs (AMD EPYC), summing to 26 s.", "Together these used 7.5 vCPU-minutes."]}}